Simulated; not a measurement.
{"formula": "IrMoO6", "space_group": "P2_1/c", "property": "orbital make-up of the electronic states", "method": {"name": "r²SCAN, with Löwdin's projections of the states", "program": "our DFT code", "known_error": "In our tests on 61 crystals, our DFT code and VASP agreed within 0.05 eV on a centre and 1 point on a share nine times in ten, but another choice of orbitals often changes a share by 10 to 60% of itself, and typically moves a centre by 0.1 eV, or by 0.3 for an early metal's d and 0.7 for a metal's p."}, "notes": ["Our DFT code projects the states on free atoms' orbitals, made orthogonal by Löwdin's method, and our own script averages over energy, so counts and shares are approximate.", "A shell's centre is the mean energy of the middle 80% of its filled states, over all its element's atoms, and its marks are the means around their 10% and 90% points. Its count includes its share of the bonds, so a formally empty shell has one too.", "What a shell has below the lowest energy that is counted, as in the 2s bands of N, O and F, is left out, so its count can be short.", "Energies are from the Fermi level, and states are counted down to −12 eV. A shell may have gaps between its marks, so its centre is a mean and needn't be a level. Weight in a distant band can pull a mark far out, and the centre too.", "Densities of states are of both spins, and are converged to about 5%, except beside narrow peaks and in dips. Those at the Fermi level are averaged over about 0.1 eV, so beside a steep edge they take in its tail.", "The rest of the states lies in shells that aren't named, such as most elements' outer s, or in no orbital, as between the atoms. Most metals' empty p shells aren't projected on, so their neighbours' counts and shares take in part of that weight.", "These states are calculated without spin–orbit coupling, which would split Ir 5d.", "The remaining notes are on the crystal's structure and ground state.", "Without a U, r²SCAN can turn an insulating oxide or halide with moments into a metal.", "The magnetic orders were compared without spin–orbit coupling, which is strong on Ir, and can change which is lowest.", "r²SCAN can give a metal moments that are too large, or that the real one lacks, and can choose the wrong order."], "structure": {"cell": {"a": 5.203, "b": 5.255, "c": 9.076, "beta": 124.97}, "sites": [["Ir", "2a", 0, 0, 0], ["Mo", "2d", 0.5, 0, 0.5], ["O", "4e", 0.1799, 0.2101, 0.472], ["O", "4e", 0.2625, 0.709, 0.4718], ["O", "4e", 0.3053, 0.0081, 0.2494]], "relaxed_in": "r²SCAN", "starting_structure": "a calculated one from the Alexandria database"}, "values": {"filled_shells": {"Ir 5d": {"electrons_per_atom": 6.0, "centre_eV": -5.64, "lower_mark_eV": -8.2, "upper_mark_eV": -0.8}, "Mo 4d": {"electrons_per_atom": 3.4, "centre_eV": -5.13, "lower_mark_eV": -8.2, "upper_mark_eV": -2.3}, "O 2p": {"electrons_per_atom": 4.7, "centre_eV": -3.72, "lower_mark_eV": -7.3, "upper_mark_eV": -1.2}}, "states_at_the_fermi_level_per_eV_per_atom": 0.15, "mean_states_per_eV_per_atom_in_ranges_from_the_fermi_level": {"−1.5 to 0 eV": 0.44, "−0.3 to 0 eV": 0.31, "0 to 0.3 eV": 0.19, "0 to 1.5 eV": 0.25}, "shares_at_the_fermi_level_percent": {"O 2p": 59, "Ir 5d": 35, "Mo 4d": 4, "the rest": 2}, "states_at_the_fermi_level_per_eV_per_atom_of_its_element": {"Ir 5d": 0.43, "Mo 4d": 0.048, "O 2p": 0.12}}, "ground_state": {"method": "r²SCAN", "program": "our DFT code", "energy_above_hull_meV_per_atom": 123, "magnetic_order": "antiferromagnetic"}, "notes_on_the_results": {"notes": ["Within 1.5 eV of the Fermi level the density of states, per eV and atom and averaged over about 0.1 eV, is highest (0.89) at −1.40 eV. It stays above half of that from −2.98 to −1.07 eV. Unaveraged, it is under 0.002, as in a gap or a very light band, from about +1.02 to +1.52 eV.", "The remaining notes are on the crystal's structure and ground state.", "Spin–orbit coupling takes the ground state's density of states at the Fermi level from 0.15 to 0.21 per eV per atom."]}, "run_times": {"this_property": ["Our DFT code, r²SCAN single point with density of states (16 atoms, 245 k-points, 1,521-point k-mesh for the density of states, spin-polarised): 2.4 min on 16 vCPUs (AMD EPYC)."]}}